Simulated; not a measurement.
{"formula": "TlGaZrCl6", "space_group": "P-31c", "property": "band gap", "method": {"name": "HSE06, without phonons or spin–orbit coupling, but for the values that name the coupling", "program": "dft", "known_error": "In our tests on 150 semiconductors to which it gave 1 to 4 eV, HSE06 missed the measured gap by 0.3 eV on average, and was up to about 1 eV too narrow in ionic ones."}, "notes": ["HSE06's band edges were sought on its k-mesh, at points where the ground state's bands lie at or near their edges, and where its own levels pointed to a narrower gap. So a place that symmetry doesn't fix is usually taken from those bands, and is only rough.", "The change that spin–orbit coupling makes to the gap is from HSE06 made self-consistent with it.", "In our tests on five halides of Tl or Pb, HSE06's gap with the coupling was 0.4 to 1.0 eV narrower than the measured one.", "Coordinates of k are in the reciprocal axes of the conventional cell."], "values": {"band_gap_eV": 3.36, "gap_type": "indirect", "valence_top_at": "Γ", "conduction_bottom_at": "near k = (0.67, −0.33, 0.17)", "least_direct_gap_eV": 3.44, "least_direct_gap_at": "Γ", "band_gap_with_spin_orbit_eV": 3.32, "least_direct_gap_with_spin_orbit_eV": 3.38}, "structure": {"cell": {"a": 7.255, "c": 12.076}, "sites": [["Tl", "2b", 0, 0, 0], ["Ga", "2c", "1/3", "2/3", 0.25], ["Zr", "2d", "2/3", "1/3", 0.25], ["Cl", "12i", 0.0469, 0.3944, 0.6322]], "relaxed_in": "r²SCAN+rVV10", "starting_structure": "a calculated one from the Alexandria database"}, "ground_state": {"method": "r²SCAN+rVV10", "program": "dft", "energy_above_hull_meV_per_atom": 69, "band_gap_eV": 2.74, "band_gap_with_spin_orbit_eV": 2.71, "magnetic_order": "none"}, "run_times": {"this_property": ["HSE06 single point with band energies, 2 runs (18 atoms): 19 s (12 k-points, bands at 1 k-point) and 56 s (32 k-points, bands at 2 k-points) on 16 vCPUs (Intel Xeon).", "HSE06+SOC single point with band energies (18 atoms, 12 k-points, bands at 1 k-point): 85 s on 32 vCPUs (Intel Xeon).", "Together these used 65 vCPU-minutes."]}}